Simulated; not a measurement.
{"material": "amorphous Nb₃₀Cu₂₀Ni₂₀Ti₁₅Zr₁₅", "nominal_atomic_percent": {"Cu": 20.0, "Nb": 30.0, "Ni": 20.0, "Ti": 15.0, "Zr": 15.0}, "how_its_cells_were_made": "The learned potential PET-MAD-S 1.6 cooled 6 melts of about 100 atoms (starting temperature 1800 to 2100 K) at 14 to 16 K/ps, with its pressure corrected to DFT's, to 45% of their starting temperature, and then to 300 K in a few ps. VASP, in r²SCAN at one k-point, without spin, then relaxed each glass's atoms and volume at 0 K. So fast a quench leaves more disorder than a real glass has, and the composition may really crystallise or unmix.", "cells": 6, "density": {"method": "The volume that VASP's r²SCAN gave after the learned potential's quench.", "known_error": "Against 31 measured amorphous metals it was 3% high on average, and its root-mean-square error in a change was 9%.", "g_per_cm3": 7.65}, "resistivity": {"method": "Calculated by the Kubo–Greenwood formula, in r²SCAN without spin, by our plane-wave PAW DFT code, at 500 eV on a shifted 3×3×3 mesh. The formula's delta function is broadened to a half-width of 0.1 eV at 1/e of its height. The cells' conductivities are averaged over the axes and then over the cells. The structure is VASP's relaxed one, with no thermal motion, so the temperature enters only by the Fermi function. Spin–orbit coupling, localisation beyond the cell, and a real sample's impurities, voids and surfaces are left out.", "known_error": "It narrowly missed our bar on 93 measured amorphous metals with under 40% of Mn, Fe and Co. It was about 10% low on average, and the root-mean-square error of the logarithm was 26% (32% among films), against 53% for one constant. By a split made afterwards, the 71 that are based on transition metals give 21% against 28%, with 83% of clearly different pairs in the right order, where our bar is 85%. All ten that measure over 300 µΩ cm came out at 0.4 to 0.7 of that. Only one of the 93 held nitrogen, and none was a boride or phosphide of an early transition metal.", "numerical_tests": "In tests on other cells, a 4×4×4 mesh moved seven resistivities by −2 to +7%. In PBEsol, 200 atoms moved three glasses' by about 1%, and raised a better conductor's by 19%. Our own sum on VASP's matrix elements agreed within 3% in three cells, in r²SCAN and PBEsol.", "cautions": ["Some of these results are doubtful; see the notes after them."], "at_300_k_microohm_cm": 152.0, "its_standard_error_over_the_cells": 2.0, "by_cell_microohm_cm": {"1": 147.0, "2": 158.0, "3": 158.0, "4": 145.0, "5": 150.0, "6": 154.0}, "at_other_broadenings_microohm_cm": {"0.05 eV": 156.0, "0.2 eV": 147.0, "0.4 eV": 141.0}, "notes_on_the_results": {"cautions": ["In cells 4 and 6, the program found no broadening at which the conductivity is level at 300 K.", "Among the checked alloys that were calculated at 100 to 200 µΩ cm, one constant did as well as this method (22%), so a small difference from another such alloy may not be real."]}}, "thermal_conductivity": {"method": "The electrons' part is from the same Kubo–Greenwood sums, in r²SCAN without spin, by our plane-wave PAW DFT code. The vibrations' part is by the harmonic theory of Allen and Feldman, in r²SCAN without spin, by our plane-wave PAW DFT code. That relaxed the atoms of cells 1 and 2 again, and found the force constants by perturbation theory, at 500 eV and Γ with the levels smeared by 0.2 eV. They were interpolated to 4×4×4 wavevectors, and the theory's delta function was given a standard deviation of 0.53 meV. The structure is frozen at every temperature. Anharmonicity and the long free paths of sound waves are left out.", "known_error": "It failed our check on 17 totals from laboratories, with a root-mean-square error of the logarithm of 44%, against 42% for a guess from one resistivity for all. Without one paper's three Fe–Sn films, whose values are indirect, those are 27 and 39%. By a split made afterwards, the seven non-magnetic ones, all bulk glasses of Zr or Pd, give 9 and 15%, but are too few to judge by. The electrons' part has the resistivity's error. In five non-magnetic glasses the vibrations' part was 0.4 to 0.8 of what the measured total leaves after the Wiedemann–Franz law. Only room temperature was compared.", "cautions": ["Some of these results are doubtful; see the notes after them."], "total_at_300_k_w_per_m_k": 5.53, "electrons_part_at_300_k_w_per_m_k": 4.82, "their_lorenz_number_v2_per_k2": 2.44e-08, "vibrations_part_at_300_k_w_per_m_k": 0.72, "total_by_temperature_w_per_m_k": {"100 K": 2.17, "150 K": 3.06, "200 K": 3.9, "250 K": 4.72, "300 K": 5.53, "400 K": 7.18, "500 K": 8.86, "600 K": 10.6}, "notes_on_the_results": {"cautions": ["In cell 2, some interpolated modes away from Γ are imaginary, and are left out."]}}, "thermopower": {"method": "The same Kubo–Greenwood sums, in r²SCAN without spin, by our plane-wave PAW DFT code.", "known_error": "It isn't converged in the mesh or the broadening, and halving or doubling that flipped its sign in about a third of 270 alloys. In three papers' nine glasses, eight of them based on Ca or Ga, its sign was right, and its root-mean-square error was 4 µV/K, against 6 for guessing zero. It didn't follow their changes with composition.", "at_300_k_microvolt_per_k": 3.3, "its_standard_error_over_the_cells": 0.8, "at_other_broadenings_microvolt_per_k": {"0.05 eV": 4.0, "0.2 eV": 1.7}}, "density_of_states": {"method": "Our sums over the same levels, in r²SCAN without spin, by our plane-wave PAW DFT code, each broadened by exp(−x²/s²) with s = 0.15 eV, and counting both spins.", "known_error": "It wasn't checked against measurements. A measured Sommerfeld coefficient is larger than the bare one, by the electrons' coupling to vibrations and spins.", "at_the_fermi_level_per_ev_and_atom": 0.89, "bare_sommerfeld_coefficient_mj_per_k2_and_mole_of_atoms": 2.1, "by_depth_below_the_fermi_level_per_ev_and_atom": {"0.5 eV": 1.03, "1 eV": 1.08, "1.5 eV": 1.17, "2 eV": 1.46, "2.5 eV": 1.67, "3 eV": 1.7, "3.5 eV": 1.68, "4 eV": 1.66, "4.5 eV": 0.98, "5 eV": 0.33, "5.5 eV": 0.19, "6 eV": 0.12, "6.5 eV": 0.1, "7 eV": 0.07, "7.5 eV": 0.05, "8 eV": 0.01}}, "thermodynamics": {"method": "Our harmonic sums over the modes of cells 1 and 2, in r²SCAN without spin, by our plane-wave PAW DFT code, at constant volume and with no part for electrons or spins.", "known_error": "They weren't checked against measurements. They leave out anharmonicity, expansion, the glass transition and the configurational entropy.", "heat_capacity_j_per_g_k": {"100 K": 0.22, "150 K": 0.275, "200 K": 0.301, "250 K": 0.314, "300 K": 0.322, "400 K": 0.33, "500 K": 0.334, "600 K": 0.336}, "vibrational_entropy_at_300_k_j_per_k_and_mole_of_atoms": 34.5, "zero_point_energy_mev_per_atom": 30.1}, "run_times": ["r²SCAN ground state and Kubo–Greenwood sums in our DFT code, 6 runs (100 atoms): 353 to 416 s each on 16 vCPUs (AMD EPYC).", "r²SCAN relaxation, perturbation theory and Allen–Feldman sums in our DFT code, 2 runs (100 atoms): 1,012 to 1,064 s each on 16 vCPUs (AMD EPYC)."]}